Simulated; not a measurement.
{"material": "amorphous Hf₇₄Si₁₉Al₇ oxynitride with 48% N", "nominal_atomic_percent": {"Al": 2.71, "Hf": 28.63, "N": 29.43, "O": 31.88, "Si": 7.35}, "how_its_cells_were_made": "The learned potential PET-MAD-S 1.6 cooled 6 melts of about 100 atoms (starting temperature 3900 to 4500 K) at 86 to 280 K/ps, with its pressure corrected to DFT's, to 45% of their starting temperature, and then to 300 K in a few ps. VASP, in r²SCAN+rVV10 without spin, then relaxed each glass's atoms and volume at 0 K. Springs kept the hot anions from pairing. So fast a quench leaves more disorder than a real glass has, and the composition may really crystallise or unmix.", "cell": "Number 1 of 6. One cell's values scatter about the glass's.", "atoms_in_the_cell": {"Al": 3, "Hf": 28, "N": 29, "O": 31, "Si": 7}, "structure": {"method": "A learned potential's quench, last relaxed in r²SCAN+rVV10 by our DFT code.", "cubic_cell_side_angstrom": 10.815, "positions_angstrom": {"Al": [[2.63, 1.34, 8.01], [9.62, 10.21, 2.59], [6.73, 0.12, 8.97]], "Hf": [[10.42, 7.31, 2.12], [0.56, 5.92, 10.2], [9.16, 1.26, 10.03], [3.12, 8.36, 1.16], [2.61, 3.2, 5.69], [4.8, 8.62, 4.33], [0.22, 7.21, 7.51], [8.04, 5.29, 8.66], [4.92, 1.0, 5.45], [1.43, 3.86, 2.33], [9.9, 4.68, 4.01], [4.56, 3.48, 8.33], [5.48, 4.69, 0.32], [4.27, 9.55, 8.1], [7.34, 8.46, 6.84], [0.02, 1.51, 4.65], [2.2, 0.38, 2.62], [2.02, 9.84, 5.8], [7.28, 6.04, 4.12], [5.05, 5.96, 6.43], [3.73, 6.77, 9.25], [4.57, 1.55, 0.28], [2.13, 6.89, 4.32], [4.83, 4.21, 3.41], [8.93, 8.48, 10.14], [1.38, 9.73, 9.69], [10.51, 3.56, 7.32], [1.3, 2.38, 10.51]], "N": [[10.5, 2.88, 2.96], [0.6, 5.89, 3.26], [8.75, 6.12, 2.57], [10.2, 5.43, 8.28], [4.57, 6.77, 0.39], [2.18, 2.09, 1.54], [5.94, 5.79, 2.35], [8.2, 10.28, 9.77], [9.67, 6.59, 0.24], [2.05, 1.04, 4.73], [8.13, 9.91, 5.54], [10.76, 8.42, 9.14], [2.68, 8.65, 3.39], [3.57, 4.64, 6.82], [3.21, 8.71, 9.81], [4.11, 9.83, 5.84], [6.03, 10.6, 3.86], [2.21, 10.38, 7.84], [6.92, 1.57, 5.71], [0.52, 3.69, 5.35], [1.46, 7.82, 5.96], [4.07, 1.89, 7.03], [1.06, 4.3, 0.41], [5.29, 8.73, 2.14], [4.86, 7.56, 7.77], [7.49, 4.97, 10.64], [8.69, 0.82, 3.45], [6.46, 7.55, 5.25], [3.07, 2.05, 9.64]], "O": [[7.29, 7.5, 0.73], [5.06, 0.14, 9.54], [4.28, 2.54, 4.38], [7.66, 1.55, 8.38], [5.68, 2.87, 10.01], [8.82, 2.01, 0.98], [9.57, 1.79, 6.38], [9.8, 8.73, 3.71], [1.43, 7.21, 0.86], [8.36, 3.68, 7.3], [9.47, 8.03, 6.4], [7.93, 7.33, 8.55], [4.87, 3.26, 1.62], [4.07, 6.72, 4.76], [1.48, 2.52, 7.4], [10.79, 10.31, 5.54], [1.95, 9.97, 0.91], [10.31, 2.73, 9.21], [0.28, 0.21, 2.89], [8.75, 5.54, 5.34], [8.07, 3.57, 3.26], [6.27, 9.98, 7.57], [6.13, 4.88, 7.92], [3.94, 4.77, 9.76], [2.89, 4.59, 3.69], [1.83, 6.44, 8.68], [6.36, 0.52, 1.06], [9.66, 9.16, 1.2], [0.23, 0.56, 10.27], [4.14, 0.23, 1.97], [6.0, 4.74, 4.96]], "Si": [[5.67, 10.44, 2.19], [7.5, 0.35, 4.61], [9.62, 9.22, 5.29], [5.79, 7.27, 1.43], [8.89, 2.35, 2.57], [8.02, 2.12, 6.87], [8.22, 6.04, 0.94]]}}, "density": {"method": "The volume that VASP's r²SCAN+rVV10 gave after the learned potential's quench.", "known_error": "It was 4% from the measured density (root mean square) in 45 oxide glasses and dense films.", "g_per_cm3": 8.11}, "thermal_conductivity": {"method": "Calculated by the harmonic theory of Allen and Feldman, in r²SCAN+rVV10 without spin, by our plane-wave PAW DFT code. That relaxed the cell's atoms again at its volume, to 0.003 eV/Å, and found its force constants by perturbation theory, at 500 eV and Γ. They were interpolated to 4×4×4 wavevectors, with the long-ranged forces of the Born charges. A mode's diffusivity sums its couplings to the others by the heat flux, and we gave that sum's delta function a Gaussian's standard deviation of 1.3 meV, which is four spacings of the lower half of the modes. The modes have Bose–Einstein statistics, and the structure is frozen at every temperature. Anharmonicity, the long free paths of sound waves, any electrons' heat and a film's interfaces are left out.", "known_error": "It usually reads low, and it failed its check on films. For about 55 bulk oxide glasses at room temperature, it gave a median 0.8 of the measured value, and 0.65 to 1.1 for eight in ten. About a quarter of those were measured as diffusivities, which we multiplied by our own heat capacities. For 19 oxide and nitride films the median was 0.8 too, but that range was 0.5 to 1.6, and it predicted the changes between one laboratory's films no better than assuming none. In–Zn and In–Ga–Zn oxides read 0.45 to 0.75, and no oxide of Hf or Zr could be checked. Other temperatures are nearly unchecked, and the cold values can be much lower still, as Si₃N₄'s was at 100 K.", "at_300_k_w_per_m_k": 0.71, "along_x_y_and_z_at_300_k_w_per_m_k": [0.692, 0.712, 0.726], "by_temperature_w_per_m_k": {"100 K": 0.35, "150 K": 0.477, "200 K": 0.577, "250 K": 0.653, "300 K": 0.71, "400 K": 0.785, "500 K": 0.828, "600 K": 0.855}}, "dielectric_response": {"method": "Perturbation theory in r²SCAN+rVV10 by our DFT code, on a shifted 2×2×2 mesh, with the ions' part from the harmonic modes at Γ. One soft mode can dominate that part in a cell.", "known_error": "These weren't themselves checked against measurements. In 356 oxide cells both constants were a median 2% above those of a method in VASP, whose static constant erred by about 25% against measured oxides. That one was 1.6 to 1.8 times too high for five of nine films with much La or Zr, and only 0.4 to 0.6 of the four highest measured constants, those of Nb₂O₅, SrTa₂O₆, LaLuO₃ and a bismuth borate.", "electronic_dielectric_constant": 5.06, "static_dielectric_constant": 17.6, "mean_born_charges_e": {"Al": 2.86, "Hf": 4.69, "N": -3.04, "O": -2.45, "Si": 3.44}}, "notes_on_the_results": {"remarks": ["1 of the 6 melts showed Bragg peaks at first, and ended amorphous only when cooled again, faster."]}, "run_times": ["r²SCAN+rVV10 relaxation, perturbation theory with a field and Allen–Feldman sums in our DFT code (98 atoms): 943 s on 16 vCPUs (AMD EPYC)."]}